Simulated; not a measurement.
{"formula": "PtCu3Zn6", "space_group": "P2_1/m", "property": "plasma frequency and Fermi velocity", "method": {"name": "r²SCAN", "program": "The DFT code and BoltzTraP2 26.3.1", "known_error": "In our tests on 28 metals, its plasma frequencies missed the measured ones by 13% in the median and were mostly too high, most of all in the magnets Fe and FeSn, at 1.7 and 2.6 times the measured."}, "notes": ["BoltzTraP2 interpolated the bands from 4372 irreducible k-points. The sums over the Fermi surface are at 300 K, without spin–orbit coupling. The plasma frequency is Drude's, unscreened. All electrons are taken to have one mean free path λ, which isn't calculated. Correlations that make electrons heavier are left out."], "structure": {"cell": {"a": 7.07, "b": 4.303, "c": 9.341, "beta": 112.15}, "sites": [["Pt", "2e", 0.1253, 0.25, 0.0839], ["Cu", "2e", 0.3114, 0.25, 0.8694], ["Cu", "2e", 0.7137, 0.25, 0.472], ["Cu", "2e", 0.9069, 0.25, 0.2761], ["Zn", "2e", 0.1079, 0.25, 0.5734], ["Zn", "2e", 0.3111, 0.25, 0.3806], ["Zn", "2e", 0.5056, 0.25, 0.6729], ["Zn", "2e", 0.5204, 0.25, 0.1738], ["Zn", "2e", 0.7137, 0.25, 0.9825], ["Zn", "2e", 0.9224, 0.25, 0.774]], "relaxed_in": "r²SCAN", "starting_structure": "a calculated one from the Alexandria database"}, "values": {"plasma_frequency_eV": 6.7, "rms_fermi_velocity_1e5_m_per_s": 9.54, "resistivity_times_mean_free_path_1e-16_ohm_m2": 11.0, "lowest_plasma_frequency_eV": 5.24, "highest_plasma_frequency_eV": 8.13, "resistivity_times_mean_free_path_along_best_axis_1e-16_ohm_m2": 7.61, "resistivity_times_mean_free_path_along_worst_axis_1e-16_ohm_m2": 16.6}, "ground_state": {"method": "r²SCAN", "program": "dft", "energy_above_hull_meV_per_atom": 56, "magnetic_order": "none"}, "notes_on_the_results": {"notes": ["The plasma frequency is 8.13 eV along b, 6.42 at 10° from the normal to the bc plane and 5.24 at 10° from c, with a root mean square of 6.70. On their own k-mesh, these sums have 0.25 states per eV and atom at the Fermi level.", "The resistivity times λ is 7.61 × 10⁻¹⁶ Ω m² along b, 12.3 at 13° from the normal to the bc plane and 16.6 at 13° from c, with a harmonic mean of 11.0."]}, "run_times": {"this_property": ["r²SCAN single point with band energies, 16 runs (20 atoms, 180 k-points): from 18 s (bands at 88 k-points) to 2.2 min (bands at 729 k-points) on 16 vCPUs (Intel Xeon), summing to 20 min.", "BoltzTraP2, band interpolation and Boltzmann transport, 4 runs (20 atoms): from 12 s (10 bands, 88 irreducible k-points) to 30 s (11 bands, 1,562 irreducible k-points) on 4 vCPUs (AMD EPYC), summing to 79 s.", "BoltzTraP2, band interpolation and Boltzmann transport (20 atoms, 11 bands, 4,372 irreducible k-points): 70 s on 32 vCPUs (AMD EPYC).", "Together these used 6.2 vCPU-hours."]}}